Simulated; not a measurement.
{"formula": "KH3PO3F", "space_group": "P2_1/c", "property": "Seebeck coefficient against doping and temperature", "of": {"carriers": "electrons"}, "method": {"name": "Boltzmann equation at a constant relaxation time, on r²SCAN's bands with spin–orbit coupling", "program": "The DFT code and BoltzTraP2 26.3.1", "known_error": "In our only tests with gaps over 1 eV in r²SCAN, on three oxides and TiCoSb, whose gaps reach 2.2 eV, it fell short of all 14 measured coefficients, typically by a third. Our checks add no k-points between the lines that a note describes, so a value can occasionally be off by several times what they show, above all where many bands cross near an edge, as in a supercell."}, "notes": ["Each mass is that of one parabolic band with as many electrons and the same conductivity or Seebeck coefficient.", "The values without an axis are for grains of all orientations side by side. In so low a symmetry the axes are the conductivity's principal ones, which are found anew at each doping and temperature.", "While one sign of carrier conducts, the coefficient depends on how the relaxation time changes with energy, and not on its length. The second set of values has scattering in proportion to the density of states, which in doped crystals missed measurements by more, nearly always falling short, and sometimes had the wrong sign.", "The highest power factor is sought among the dopings of 10¹⁷ to 10²¹ per cm³ that give the coefficient the carriers' own sign, and leave the Fermi level within 0.5 eV of the gap.", "Doping only moves the Fermi level in the static crystal's bands, which is crude at 10²¹ per cm³. Phonon drag and polarons are left out, and whether the crystal can be so doped or so heated isn't calculated.", "The remaining notes are on the crystal's structure and ground state.", "The gap in r²SCAN is typically 20 to 30% too narrow, by our tests."], "structure": {"cell": {"a": 6.489, "b": 10.817, "c": 7.768, "beta": 125.33}, "sites": [["K", "4e", 0.059, 0.1833, 0.4492], ["H", "4e", 0.2781, 0.0343, 0.8741], ["H", "4e", 0.2844, 0.5586, 0.7334], ["H", "4e", 0.418, 0.7197, 0.0548], ["P", "4e", 0.3968, 0.0425, 0.2062], ["O", "4e", 0.2241, 0.0713, 0.9623], ["O", "4e", 0.337, 0.5095, 0.2177], ["O", "4e", 0.3709, 0.1526, 0.3142], ["F", "4e", 0.255, 0.7303, 0.4569]], "relaxed_in": "r²SCAN", "starting_structure": "a measured one from the Crystallography Open Database"}, "values": {"net_doping_per_cm3": [1e+18, 1e+19, 1e+20, 1e+21], "seebeck_coefficient_microvolt_per_K": {"300 K": [-659, -461, -264, -87], "600 K": [-725, -527, -329, -133], "900 K": [-754, -556, -357, -156]}, "seebeck_coefficient_with_scattering_by_density_of_states_microvolt_per_K": {"300 K": [-640, -442, -245, -72], "600 K": [-707, -509, -311, -122], "900 K": [-741, -542, -344, -147]}, "seebeck_coefficient_by_axis_microvolt_per_K": {"best conducting": {"300 K": [-656, -458, -261, -84], "600 K": [-722, -524, -326, -132], "900 K": [-752, -554, -355, -155]}, "second": {"300 K": [null, null, null, null], "600 K": [null, null, null, null], "900 K": [null, null, null, null]}, "third": {"300 K": [null, null, null, -76], "600 K": [-713, -514, -316, -121], "900 K": [-744, -546, -348, -150]}}, "conductivity_over_relaxation_time_1e18_per_ohm_m_s": {"300 K": [0.013, 0.13, 1.3, 13], "600 K": [0.013, 0.13, 1.3, 12], "900 K": [0.012, 0.12, 1.2, 11]}, "conductivity_over_relaxation_time_by_axis_1e18_per_ohm_m_s": {"best conducting": {"300 K": [0.028, 0.28, 2.8, 27], "600 K": [0.027, 0.27, 2.7, 26], "900 K": [0.025, 0.25, 2.5, 23]}, "second": {"300 K": [null, null, null, null], "600 K": [null, null, null, null], "900 K": [null, null, null, null]}, "third": {"300 K": [null, null, 0.53, 4.9], "600 K": [0.0048, 0.048, 0.48, 4.4], "900 K": [0.0043, 0.043, 0.43, 3.9]}}, "fermi_level_above_the_conduction_band_bottom_eV": {"300 K": [-0.14, -0.08, -0.01, 0.09], "600 K": [-0.32, -0.2, -0.08, 0.08], "900 K": [-0.52, -0.34, -0.16, 0.05]}, "conductivity_mass_in_electron_masses": {"300 K": [2.2, 2.2, 2.2, 2.1], "600 K": [2.2, 2.2, 2.2, 2.3], "900 K": [2.3, 2.3, 2.4, 2.5]}, "seebeck_mass_in_electron_masses": {"300 K": [3.6, 3.6, 3.5, 3.1], "600 K": [3.0, 3.0, 3.0, 2.6], "900 K": [2.5, 2.5, 2.5, 2.2]}, "highest_power_factor_over_relaxation_time_1e10_W_per_m_K2_s": {"300 K": 12, "600 K": 23, "900 K": 29}, "doping_at_that_power_factor_per_cm3": {"300 K": 4e+20, "600 K": 6e+20, "900 K": 7e+20}, "seebeck_coefficient_at_that_power_factor_microvolt_per_K": {"300 K": -152, "600 K": -172, "900 K": -184}, "gap_of_these_bands_eV": 7.4}, "ground_state": {"method": "r²SCAN", "program": "dft", "energy_above_hull_meV_per_atom": 14, "magnetic_order": "none"}, "notes_on_the_results": {"notes": ["The bands have a gap of 7.40 eV, against a gap of 7.40 eV without spin–orbit coupling.", "Within 0.3 eV of their bottom, the conduction bands have minima at Γ (one valley).", "The sums count the calculated bands' states within 1.2 eV of the band edges, with BoltzTraP2's limit on the Fermi function's argument (fd._FD_XMAX) set to 60. For the second set, our script finds the mean squared velocity at each energy in bins of 0.005 meV, on up to eight randomly shifted k-meshes.", "BoltzTraP2 interpolated the bands from 512 k-points that symmetry leaves distinct, and misses further points near the edges by about 1 meV. The crystal's lattice planes lie up to 10.8 Å apart, so each k-point near a band edge was put on a line of 12 across the zone, at right angles to those planes. As a check, the sums were repeated with lines of half as many, and with a Fourier series that is smoother from one line to the next, each time with other random shifts. That changes the given tables of Seebeck coefficients and conductivities by 4% or less, with a coefficient's size taken as at least 86 μV/K and at most 500. Any that it changes by over 5%, or doesn't give, is null, as is an axis's coefficient wherever its conductivity is. So is any mass or power factor that rests on one, or itself changes by over 10%, or whose best doping isn't settled."]}, "run_times": {"this_property": ["r²SCAN+SOC single point with band energies, 3 runs (36 atoms, 24 k-points): from 55 s (bands at 36 k-points) to 2.2 min (bands at 122 k-points) on 16 vCPUs (Intel Xeon), summing to 4.0 min.", "r²SCAN+SOC single point with band energies, 2 runs (36 atoms, 24 k-points): 2.5 min (bands at 173 k-points) and 3.2 min (bands at 172 k-points) on 16 vCPUs (Intel Xeon).", "BoltzTraP2, band interpolation and Boltzmann transport, 3 runs (36 atoms, 24 bands): from 24 s (359 irreducible k-points) to 26 s (512 irreducible k-points) on 4 vCPUs (AMD EPYC), summing to 75 s.", "BoltzTraP2, band interpolation and search for valleys (36 atoms, 24 bands, 173 irreducible k-points): 2 s on 4 vCPUs (Intel Xeon).", "Together these used 2.7 vCPU-hours."]}}